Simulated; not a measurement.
{"formula": "Y7FeCl12", "space_group": "R-3", "property": "magnetic ground state among collinear orders", "method": {"name": "r²SCAN+rVV10", "program": "dft", "known_error": "On insulators without a U in our tests, it told rightly whether a magnet has a net moment or is an antiferromagnet in 124 of 135, missed measured ordered moments by 0.4 μB on average, and gave an order to 9 of 22 that really have none. Its competing phases and elements may have used any of our builds. Put on one zero, their energies agreed within 0.13 meV per atom in nine of ten, but about one magnetic run in fifty ended in another state."}, "notes": ["The moments are spins alone, and a site's is that within a sphere whose radius is about 0.4 of its atom's shortest bond.", "A label such as Y2 counts that element's sites, in the structure's order.", "Without a U, the gap in r²SCAN+rVV10 of a compound with moments on an open d shell can be several times too narrow.", "r²SCAN puts the magnetic metals Cr, Fe and Co too low in energy beside many of their compounds, so this crystal's energy above the hull may be too high."], "caution": "Some of these results are doubtful; see the notes after them.", "values": {"magnetic_order": "antiferromagnetic", "kind_of_order_is_decided_in_this_method": true, "net_moment_μB_per_formula_unit": 0.0, "site_moments_μB": {"Y2": [0.07, -0.07], "Fe": [0.45, -0.45]}, "list_of_orders": [{"order": "the ground state's order (spins opposed in 1/3 of the Fe–Fe pairs at 8.63 Å)", "energy_meV_per_magnetic_atom": -9.5}, {"order": "spins opposed in 2/3 of the Fe–Fe pairs at 8.63 Å", "energy_meV_per_magnetic_atom": -6.1}, {"order": "parallel spins on Fe", "energy_meV_per_magnetic_atom": 0}, {"order": "spins opposed in all of the Fe–Fe pairs at 8.63 Å", "energy_meV_per_magnetic_atom": 56}]}, "structure": {"cell": {"a": 13.879, "c": 9.65}, "sites": [["Y", "3a", 0, 0, 0], ["Y", "18f", 0.0422, 0.1675, 0.3494], ["Fe", "3b", 0, 0, 0.5], ["Cl", "18f", 0.0204, 0.5844, 0.1597], ["Cl", "18f", 0.0464, 0.176, 0.8437]], "relaxed_in": "r²SCAN+rVV10", "starting_structure": "a guess, made by putting other elements into another crystal's structure, and relaxing or resizing it with learned potentials"}, "ground_state": {"method": "r²SCAN+rVV10", "program": "dft", "energy_above_hull_meV_per_atom": 40}, "notes_on_the_results": {"notes": ["By their coarse meshes of k-points, the list's energies can be several meV off.", "Spins are opposed in 1/3 of the Fe–Fe pairs at 8.63 Å and in all at 9.65 Å. The spins form alternating (101) layers, 7.5 Å apart.", "This is the lowest state found from ten collinear starts. The list's distances and energies, per Fe, are from rougher runs with fewer k-points, on the structure to which parallel spins first relaxed. With the two compared states relaxed and with the full k-points, this state lies 2.4 meV per Fe below the state whose large Fe spins are parallel. The list leaves out the state without moments, which lies at +95.", "The starting structure's symmetry leaves electrons in a partly filled degenerate level, which this order's lower symmetry splits. Parallel spins weren't found with the same distortion, so the small difference between the two may hold more than a coupling of the spins.", "In its magnetic order, a distortion strains the crystal by up to 0.8% and shifts atoms by up to 0.03 Å, which is averaged out in the structure that is given."]}}